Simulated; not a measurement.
{"formula": "PbYInBr6", "space_group": "P-31c", "property": "effective masses", "method": {"name": "r²SCAN+rVV10 without spin–orbit coupling or phonons, as the bare bands' conductivity masses, averaged over each edge's carriers at 300 K", "program": "The DFT code and BoltzTraP2 26.3.1", "known_error": "Without spin–orbit coupling, masses in compounds of Tl, Pb, Bi, Po or At can be far off, and in our tests on two lead chalcogenides were about four times the measured ones or more."}, "notes": ["A carrier's mass is the harmonic mean over directions.", "The distance to the next band is the least at one k-point, among the states within 0.1 eV of the edge.", "Spin–orbit coupling on its heavy atoms can change the masses markedly.", "Coordinates of k are in the reciprocal axes of the conventional cell.", "The remaining notes are on the crystal's structure and ground state.", "The gap of a halide in r²SCAN+rVV10 is typically 25 to 35% too narrow, by our tests.", "With spin–orbit coupling a gap in r²SCAN+rVV10 is usually too narrow, so it needn't be nearer the real one than the gap without."], "caution": "Some of these results are doubtful; see the notes after them.", "structure": {"cell": {"a": 7.541, "c": 13.361}, "sites": [["Pb", "2c", "1/3", "2/3", 0.25], ["Y", "2d", "2/3", "1/3", 0.25], ["In", "2b", 0, 0, 0], ["Br", "12i", 0.0221, 0.3759, 0.6277]], "relaxed_in": "r²SCAN+rVV10", "starting_structure": "a calculated one from the Alexandria database"}, "values": {"electron_mass_mₑ": 1.8, "electron_masses_by_direction_mₑ": {"in the ab plane": 2.0, "along c": 1.4}, "electron_density_of_states_mass_mₑ": 4.6, "effective_density_of_conduction_states_at_300_K_per_cm3": 2.5e+20, "conduction_bottom_at": "near k = (0.37, 0.27, 0.16)", "distance_to_the_next_conduction_band_eV": 0.0, "hole_mass_mₑ": 1.5, "hole_masses_by_direction_mₑ": {"in the ab plane": 1.1, "along c": 7.1}, "hole_density_of_states_mass_mₑ": 1.6, "effective_density_of_valence_states_at_300_K_per_cm3": 5.3e+19, "valence_top_at": "Γ", "distance_to_the_next_valence_band_eV": 0.0}, "ground_state": {"method": "r²SCAN+rVV10", "program": "dft", "energy_above_hull_meV_per_atom": 36, "magnetic_order": "none"}, "notes_on_the_results": {"notes": ["HSE06 puts the conduction bottom at Γ, so the electrons' masses may differ from these."]}, "run_times": {"this_property": ["r²SCAN+rVV10 single point with band energies, 6 runs (18 atoms, 18 k-points): from 7 s (bands at 12 k-points) to 77 s (bands at 320 k-points) on 16 vCPUs, summing to 3.6 min.", "r²SCAN+rVV10 single point with band energies (18 atoms, 18 k-points, bands at 1 k-point): 23 s on 4 vCPUs (Intel Xeon).", "BoltzTraP2, band interpolation and Boltzmann transport (18 atoms, 12 bands, 516 irreducible k-points): 25 s on 4 vCPUs (Intel Xeon).", "Together these used 61 vCPU-minutes."]}}